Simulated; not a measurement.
{"formula": "MoP4O12", "space_group": "P-1", "property": "altermagnetism and spin splitting", "method": {"name": "r²SCAN+U (U = 2.7 eV on Mo)", "program": "dft", "known_error": "Its classing of a given order agreed with a second analysis for all 137 antiferromagnets in our tests, so it is as sure as the calculated order and structure."}, "notes": ["These values belong to the calculated collinear order, which may well not be the real one, and another order would have others.", "The remaining notes are on the crystal's structure and ground state.", "The gap in r²SCAN+U may be too narrow, but a U on Mo or W can also open a gap in a crystal that is really a metal.", "r²SCAN+U can choose the wrong magnetic order, or give one to a crystal that really has none.", "With a U, an order of the d orbitals can distort a crystal far more than it really does."], "structure": {"cell": {"a": 7.295, "b": 7.393, "c": 9.691, "alpha": 107.51, "beta": 99.79, "gamma": 111.21}, "sites": [["Mo", "2i", 0.0571, 0.3028, 0.2497], ["P", "2i", 0.2615, 0.7868, 0.5242], ["P", "2i", 0.2639, 0.2342, 0.9707], ["P", "2i", 0.2799, 0.0045, 0.3145], ["P", "2i", 0.3105, 0.534, 0.8154], ["O", "2i", 0.0956, 0.7378, 0.598], ["O", "2i", 0.1362, 0.5955, 0.8315], ["O", "2i", 0.1517, 0.0007, 0.9033], ["O", "2i", 0.1704, 0.8227, 0.1702], ["O", "2i", 0.2092, 0.3521, 0.1014], ["O", "2i", 0.242, 0.1999, 0.3397], ["O", "2i", 0.2451, 0.9586, 0.4626], ["O", "2i", 0.2487, 0.3169, 0.8401], ["O", "2i", 0.2603, 0.6089, 0.3998], ["O", "2i", 0.3676, 0.5133, 0.6769], ["O", "2i", 0.4753, 0.9169, 0.6546], ["O", "2i", 0.4961, 0.702, 0.9707]], "relaxed_in": "r²SCAN+U (U = 2.7 eV on Mo)", "starting_structure": "a calculated one from the Alexandria database"}, "values": {"is_altermagnet": false, "largest_spin_moment_within_a_sphere_μB": 1.12}, "ground_state": {"method": "r²SCAN+U", "program": "dft", "energy_above_hull_meV_per_atom": 17, "magnetic_order": "antiferromagnetic"}, "notes_on_the_results": {"notes": ["In the calculated order, spins are opposed in all of the Mo–Mo pairs at 5.20 Å and in all at 5.23 Å. The real crystal's pattern can be another.", "It isn't an altermagnet, since an inversion takes one spin's atoms to the other's, which makes the two spins' bands the same at every k-point. None of the orders that were searched is one.", "The remaining notes are on the crystal's structure and ground state.", "The crystal's relaxation began in space group C2/c with 34 atoms in the primitive cell, and didn't keep that symmetry.", "Another structure of this formula, one from the Materials Project in space group C2/c, lies 6 meV per atom below the crystal."]}}